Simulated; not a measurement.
{"formula": "Zr(O2)(SO4)", "space_group": "Pnma", "property": "Bader charges", "method": {"name": "r²SCAN, with Bader's analysis of the density", "program": "our DFT code", "known_error": "In our tests on over 100 crystals, our DFT code's and VASP's mean charges of an element differed by 0.01 e in the median, and by about 0.3 e at most, in perchlorates, where our DFT code's match a calculation with all the electrons."}, "notes": ["Sites are numbered by element in the order of the structure's list, and are given only where an element's atoms differ by 0.05 e or more.", "A Bader charge is not an oxidation state: in a salt it's usually smaller, and in an alloy it also counts how the atoms share the space.", "Our own script averages the atoms' charges, and gives any maximum of the density on a bond between two like atoms of a non-metal or metalloid to those atoms.", "The remaining notes are on the crystal's structure and ground state.", "The gap in r²SCAN is typically 20 to 30% too narrow, by our tests."], "structure": {"cell": {"a": 11.405, "b": 5.681, "c": 6.858}, "sites": [["Zr", "4c", 0.0705, 0.25, 0.1661], ["S", "4c", 0.3557, 0.25, 0.9544], ["O", "4c", 0.2525, 0.25, 0.0811], ["O", "4c", 0.4622, 0.25, 0.0749], ["O", "8d", 0.053, 0.0005, 0.9356], ["O", "8d", 0.1469, 0.5387, 0.331]], "relaxed_in": "r²SCAN", "starting_structure": "a calculated one from the Alexandria database"}, "values": {"mean_charges_e": {"Zr": 2.79, "S": 4.19, "O": -1.16}, "charges_of_unlike_sites_e": {"O1": -1.42, "O2": -1.42, "O3": -0.66, "O4": -1.42}, "mean_basin_volumes_Å3": {"Zr": 9.7, "S": 3.4, "O": 15.1}}, "ground_state": {"method": "r²SCAN", "program": "our DFT code", "energy_above_hull_meV_per_atom": 91, "magnetic_order": "none"}, "notes_on_the_results": {"notes": ["The basins leave out 7% of the cell, where the density is under 0.001 electrons per bohr³."]}, "run_times": {"this_property": ["Our DFT code, r²SCAN single point with Bader charges (32 atoms, 100 k-points): 24 s on 16 vCPUs (AMD EPYC)."]}}